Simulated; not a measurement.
{"formula": "AgInS2", "space_group": "I-42d", "property": "infrared spectrum", "method": {"name": "r²SCAN, from the harmonic vibrations at Γ and the Born charges", "program": "dft", "known_error": "In our tests of r²SCAN on 200 measured infrared and Raman lines of 41 crystals, half of the frequencies were within 1.6% and nine in ten within 7%, soft ones worst, but no intensity was compared with a measurement."}, "notes": ["By symmetry, the optical modes are A1 + 3B1, seen in Raman spectra alone; 3B2 + 6E, seen in both Raman and infrared spectra; and 2A2, seen in neither.", "The lines are at their harmonic, transverse frequencies. Stability away from Γ wasn't calculated. Only some are described one by one, mostly the strongest. Intensities are areas, averaged over directions and for a mole of the formula as it's written. A relative one has the largest as 100, and is null where symmetry forbids the line. Brackets give the direction of the field that is absorbed. Only the main shares of the kinetic energy are given. A line with no motion named may still stretch bonds.", "The remaining notes are on the crystal's structure and ground state.", "r²SCAN puts Cu's and Ag's filled d levels too high, so such a compound's gap is typically 0.6 to 1.1 eV too narrow, and can close."], "values": {"infrared_active_lines": 9, "strongest_line_cm-1": 273, "its_intensity_km_per_mol": 382, "total_intensity_km_per_mol": 1061, "highest_polar_longitudinal_frequency_cm-1": 344, "lines": [{"frequency_cm-1": 32, "symmetry": "E (⊥ c)", "relative_intensity": 0, "raman_active": true, "kinetic_energy": "Ag 80%"}, {"frequency_cm-1": 119, "symmetry": "E (⊥ c)", "relative_intensity": 3, "raman_active": true, "kinetic_energy": "In 53%, Ag 37%"}, {"frequency_cm-1": 192, "symmetry": "B2 (∥ c)", "relative_intensity": 45, "raman_active": true, "kinetic_energy": "S 83%", "motion": "stretches Ag–S"}, {"frequency_cm-1": 209, "symmetry": "E (⊥ c)", "relative_intensity": 44, "raman_active": true, "kinetic_energy": "S 84%", "motion": "stretches Ag–S"}, {"frequency_cm-1": 273, "symmetry": "E (⊥ c)", "relative_intensity": 100, "raman_active": true, "kinetic_energy": "S 75%, In 24%", "motion": "stretches In–S"}, {"frequency_cm-1": 315, "symmetry": "B2 (∥ c)", "relative_intensity": 54, "raman_active": true, "kinetic_energy": "S 87%", "motion": "stretches In–S"}, {"frequency_cm-1": 318, "symmetry": "E (⊥ c)", "relative_intensity": 33, "raman_active": true, "kinetic_energy": "S 87%", "motion": "stretches In–S"}, {"frequency_cm-1": 324, "symmetry": "A2", "relative_intensity": null, "raman_active": false, "kinetic_energy": "S 100%", "motion": "stretches In–S"}], "all_absorbing_lines_cm-1": [32, 51, 73, 119, 192, 209, 273, 315, 318], "their_relative_intensities": [0, 0, 0, 3, 45, 44, 100, 54, 33]}, "structure": {"cell": {"a": 5.898, "c": 11.327}, "sites": [["Ag", "4a", 0, 0, 0], ["In", "4b", 0, 0, 0.5], ["S", "8d", 0.2619, 0.25, 0.125]], "relaxed_in": "r²SCAN", "starting_structure": "a measured one from the Crystallography Open Database"}, "ground_state": {"method": "r²SCAN", "program": "dft", "energy_above_hull_meV_per_atom": 0, "magnetic_order": "none"}, "notes_on_the_results": {"notes": ["The Born charges, as means over directions and each element's atoms, are 1.14 for Ag, 2.90 for In and −2.02 for S."]}, "run_times": {"this_property": ["r²SCAN DFPT Γ-point phonons, permittivity and Born charges with their ground state (8 atoms, 147 k-points, 256-point k-mesh for the field's response in a reduced basis): 2.9 min on 16 vCPUs (AMD EPYC).", "r²SCAN DFPT permittivity and Born charges with their ground state (8 atoms, 432 k-points, 1,344-point k-mesh for the field's response in a reduced basis): 16 min on 16 vCPUs (Intel Xeon).", "Together these used 4.9 vCPU-hours."]}}